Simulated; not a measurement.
{"material": "amorphous SiO₂/largely crystalline HfO₂ with an oxide layer of 75% Pb and 25% Sc", "family": "dipole layers between amorphous silica and largely crystalline hafnia", "design": {"dopant": "Sc", "codopant": "Pb", "share": 75}, "added_cations_1e14_per_cm2": {"Pb": 5.44, "Sc": 1.81}, "method": "Learned potentials made this structure. NEP89 quenched the two films, and PET-MAD relaxed them, and then, with every mass set to 25 u, melted the middle of the stack at 5000 K, held it at 3200 K for 4.5 ps, cooled it to 1400 K in 9 ps and then to 100 K, and relaxed it. r²SCAN at 500 eV (PAW, Γ point, dipole correction) then relaxed it for up to 12 steps, towards 0.12 eV/Å. Atoms tagged 0 stayed where the potentials put them, and those tagged 2 moved as one body. The undoped stacks' and crystalline oxides' values were calculated beforehand in the DFT code, with the same PAW files. A threshold shift is the vacuum step of a blank, which is the same stack with a layer of HfO₂, less this stack's.", "check_against_measurements": "This method missed its check: for six elements, differences between mean shifts were 0.32 V off, where 0.25 was allowed and predicting no change gives 0.44. That supports a large change's direction, and not its size. The other quantities are unchecked. No measured shift was compared for Pb. Measured with Sc alone, in other stacks: −0.05 V for a whole film of its oxide, with fixed charge taken out (Adachi et al., ECS Transactions 11(4), 157, 2007).", "limits": "There is no silicon channel, gate metal or fixed charge, and the layer was put at the interface by hand. The potentials have no explicit long-range electrostatics. PET-MAD's energies favour large dipoles more than r²SCAN's do, so it probably exaggerates differences between layers. The slab's free faces can set its gap. The melt's height is fixed by an assumed volume for each oxide, which the added thickness mostly repeats.", "note": "This is one small glass. Its step scatters from glass to glass by 0.6 to 1.2 V, depending on the layer, so only the mean of many is a prediction. A state's shares are as the DFT code divides it among the atoms, and another division would give other shares.", "zero_of_the_shifts": "The blank only adds HfO₂ to HfO₂, which should shift nothing, yet its vacuum step lies 0.26 ± 0.05 V from that of the stack with no layer, for an unknown cause. So the zero of these shifts is unsure by about that much, and those from the blank were mostly more negative than the measured ones.", "threshold_shift_of_all_cells_V": {"mean": -0.781, "standard_error": 0.069, "cells": 127, "mean_from_the_stack_with_no_layer": -0.507}, "r2SCAN": {"vacuum_step_hafnia_less_silica_eV": -0.797, "slab_gap_eV": 3.557, "highest_filled_state_shares": {"O": 0.95, "Si": 0.0, "Hf": 0.05, "Pb": 0.0, "Sc": 0.0}, "lowest_empty_state_shares": {"O": 0.4, "Si": 0.04, "Hf": 0.01, "Pb": 0.54, "Sc": 0.01}, "threshold_shift_V": -0.848, "largest_force_left_eV_per_angstrom": 0.244, "dopants": {"Pb": {"effective_coordination_number": 3.37, "oxygen_bond_angstrom": 2.333, "share_of_its_oxygens_on_Si": 0.67, "share_of_its_oxygens_on_Hf": 0.39}, "Sc": {"effective_coordination_number": 5.18, "oxygen_bond_angstrom": 2.066, "share_of_its_oxygens_on_Si": 0.3, "share_of_its_oxygens_on_Hf": 0.6}}, "Si_O_Si_bridges": 38, "oxygens_on_one_Si": 19, "O_O_bonds": 0}, "structure_from_the_learned_potentials": {"cell_angstrom": [10.5, 10.5, 29.0], "elements": "O Si Si O O Si Si O O Si O O Si O O O O O Si O O O O O O O O O Si O O Si O O O Si Si O O O Si O O O Si O O Si O O Si Si Si O Si O O O O Si O O Si Si Si O Si Si O O O O O O Hf O Hf Hf O O O O Hf Hf O Hf O O O O O O Hf Hf O O Hf Hf O O Hf O O Hf Hf O O O O Hf Hf O O Hf O O Hf O O O O O Hf O O Hf O Hf O Hf O O O O Hf O O O Hf O O O O Hf O O O Pb O Pb Pb O Sc Pb O O Pb Pb Sc O O", "tags": "01110100000101101000111101010101000000001111011110100011100101011101100111221122212122111222121122112212222111121121112212121211122222121122112111111111111111111", "positions_angstrom": [[0.079, 10.281, 7.464], [7.714, 2.609, 12.845], [6.218, 7.756, 11.766], [1.169, 3.506, 9.572], [1.404, 2.57, 7.26], [6.865, 3.625, 8.817], [5.028, 10.358, 6.828], [2.867, 2.865, 5.15], [10.083, 4.404, 7.483], [9.795, 4.608, 5.872], [2.537, 8.238, 8.232], [8.482, 2.302, 11.418], [1.362, 2.436, 5.638], [7.613, 7.963, 12.593], [5.429, 0.408, 10.734], [9.0, 10.304, 5.305], [6.169, 8.416, 10.279], [5.268, 10.115, 8.407], [1.043, 3.939, 8.06], [8.203, 4.44, 5.521], [0.124, 9.011, 9.564], [5.182, 8.642, 12.658], [0.671, 2.414, 11.742], [1.412, 6.177, 15.072], [4.459, 1.349, 6.524], [9.889, 0.397, 12.529], [0.972, 0.906, 5.248], [3.423, 6.888, 11.739], [0.024, 10.211, 5.826], [0.763, 3.468, 16.054], [4.045, 9.175, 6.295], [3.89, 0.57, 11.361], [6.815, 3.069, 7.304], [0.403, 8.743, 5.305], [2.076, 5.134, 7.665], [9.358, 0.05, 8.516], [3.682, 5.298, 7.887], [0.218, 3.483, 5.111], [10.279, 6.094, 5.422], [7.656, 1.917, 5.185], [2.693, 5.968, 10.673], [0.006, 0.868, 15.234], [6.193, 6.162, 11.486], [3.18, 2.04, 10.938], [0.621, 7.326, 6.045], [3.782, 5.48, 9.511], [6.427, 1.729, 13.162], [6.273, 9.921, 9.687], [7.943, 9.977, 9.484], [2.228, 7.192, 5.834], [0.409, 7.069, 14.196], [4.264, 2.882, 5.996], [7.805, 0.562, 6.05], [8.265, 0.832, 7.595], [9.898, 1.522, 11.273], [5.756, 3.212, 9.828], [7.97, 4.623, 9.24], [6.435, 10.212, 6.046], [4.238, 3.925, 7.253], [0.642, 1.882, 16.412], [4.31, 6.599, 7.133], [1.384, 6.709, 10.011], [3.308, 7.849, 6.843], [1.908, 3.069, 10.938], [1.083, 7.904, 8.888], [9.992, 0.999, 9.752], [7.058, 3.302, 5.733], [9.349, 0.743, 14.129], [2.354, 4.548, 11.48], [5.545, 3.432, 5.116], [0.199, 7.421, 7.63], [7.384, 4.18, 12.836], [6.882, 7.641, 19.855], [5.632, 5.45, 18.262], [4.203, 3.776, 22.363], [0.321, 3.779, 23.837], [6.043, 1.644, 19.865], [3.105, 8.613, 12.752], [5.618, 5.531, 21.88], [3.089, 5.526, 22.075], [2.763, 0.275, 23.885], [5.091, 1.987, 18.158], [6.867, 2.025, 23.463], [1.701, 5.224, 16.816], [8.34, 5.527, 22.075], [6.868, 9.025, 23.463], [10.09, 8.216, 15.074], [4.378, 0.346, 20.207], [4.907, 0.321, 15.65], [8.012, 7.275, 23.887], [5.572, 3.779, 23.835], [5.616, 2.029, 21.878], [3.264, 1.086, 18.286], [1.618, 9.024, 23.465], [2.096, 1.242, 16.708], [9.808, 3.731, 20.216], [1.617, 5.525, 23.466], [4.204, 7.277, 22.364], [6.128, 8.685, 15.069], [8.211, 5.53, 18.861], [1.617, 2.026, 23.463], [0.322, 0.279, 23.836], [7.626, 6.483, 15.824], [9.455, 3.776, 22.363], [9.454, 7.278, 22.363], [0.321, 7.281, 23.839], [0.367, 2.03, 21.88], [10.172, 1.772, 17.719], [9.477, 0.24, 20.212], [5.151, 8.896, 19.54], [6.56, 5.068, 20.001], [3.09, 9.025, 22.075], [9.649, 6.156, 13.684], [10.166, 5.598, 19.498], [8.013, 0.275, 23.886], [3.292, 4.011, 17.446], [3.571, 5.545, 19.066], [6.834, 10.333, 19.537], [2.762, 7.273, 23.888], [3.089, 2.028, 22.074], [7.173, 3.243, 19.848], [8.339, 9.027, 22.075], [4.44, 8.955, 16.245], [2.763, 3.775, 23.889], [4.144, 7.225, 20.17], [9.453, 0.277, 22.362], [5.657, 8.209, 17.704], [5.802, 10.435, 13.968], [8.677, 8.526, 17.842], [4.203, 0.277, 22.362], [5.571, 0.28, 23.836], [0.368, 5.531, 21.881], [8.34, 2.027, 22.073], [5.571, 7.28, 23.838], [8.414, 8.984, 19.732], [0.368, 9.03, 21.879], [3.647, 9.644, 18.061], [1.876, 1.608, 19.524], [6.868, 5.525, 23.465], [5.618, 9.029, 21.88], [8.834, 2.292, 13.99], [9.664, 7.395, 20.259], [8.013, 3.775, 23.888], [10.488, 1.902, 19.685], [10.462, 6.126, 17.478], [4.552, 4.065, 20.221], [1.149, 7.87, 12.967], [5.263, 3.706, 16.701], [1.613, 5.097, 19.109], [9.83, 8.638, 11.611], [5.156, 4.174, 11.823], [8.099, 10.253, 14.361], [7.974, 8.041, 14.628], [8.987, 4.73, 15.37], [2.868, 9.837, 11.106], [3.224, 8.585, 14.733], [0.353, 8.456, 17.158], [8.45, 5.54, 11.314], [7.237, 6.956, 17.698], [3.048, 6.636, 17.401], [4.046, 0.418, 12.983]]}, "structure_after_r2SCAN": {"cell_angstrom": [10.5, 10.5, 29.0], "elements": "O Si Si O O Si Si O O Si O O Si O O O O O Si O O O O O O O O O Si O O Si O O O Si Si O O O Si O O O Si O O Si O O Si Si Si O Si O O O O Si O O Si Si Si O Si Si O O O O O O Hf O Hf Hf O O O O Hf Hf O Hf O O O O O O Hf Hf O O Hf Hf O O Hf O O Hf Hf O O O O Hf Hf O O Hf O O Hf O O O O O Hf O O Hf O Hf O Hf O O O O Hf O O O Hf O O O O Hf O O O Pb O Pb Pb O Sc Pb O O Pb Pb Sc O O", "tags": "01110100000101101000111101010101000000001111011110100011100101011101100111221122212122111222121122112212222111121121112212121211122222121122112111111111111111111", "positions_angstrom": [[0.079, 10.281, 7.464], [7.678, 2.454, 12.923], [6.304, 7.702, 11.706], [1.169, 3.504, 9.567], [1.404, 2.57, 7.26], [6.861, 3.639, 8.814], [5.028, 10.358, 6.828], [2.867, 2.865, 5.15], [10.083, 4.404, 7.483], [9.795, 4.608, 5.872], [2.537, 8.238, 8.232], [8.422, 2.181, 11.466], [1.362, 2.436, 5.638], [7.725, 7.839, 12.525], [5.461, 0.412, 10.73], [9.0, 10.304, 5.305], [6.218, 8.387, 10.231], [5.268, 10.115, 8.407], [1.043, 3.939, 8.06], [8.203, 4.44, 5.521], [0.123, 9.011, 9.551], [5.279, 8.601, 12.583], [0.618, 2.462, 11.732], [1.863, 6.164, 14.83], [4.459, 1.349, 6.524], [9.972, 0.362, 12.485], [0.972, 0.906, 5.248], [3.528, 6.845, 11.69], [0.024, 10.211, 5.826], [1.316, 3.409, 15.804], [4.045, 9.175, 6.295], [3.91, 0.57, 11.326], [6.815, 3.069, 7.304], [0.403, 8.743, 5.305], [2.076, 5.134, 7.665], [9.358, 0.05, 8.516], [3.682, 5.298, 7.887], [0.218, 3.483, 5.111], [10.279, 6.094, 5.422], [7.656, 1.917, 5.185], [2.711, 5.959, 10.662], [0.308, 0.887, 15.043], [6.257, 6.105, 11.442], [3.156, 2.035, 10.961], [0.621, 7.326, 6.045], [3.788, 5.453, 9.502], [6.47, 1.491, 13.321], [6.289, 9.911, 9.679], [7.96, 9.969, 9.469], [2.228, 7.192, 5.834], [0.679, 6.869, 13.984], [4.264, 2.882, 5.996], [7.805, 0.562, 6.05], [8.265, 0.832, 7.595], [9.886, 1.506, 11.264], [5.762, 3.202, 9.826], [7.964, 4.644, 9.215], [6.435, 10.212, 6.046], [4.238, 3.925, 7.253], [1.087, 1.828, 16.183], [4.31, 6.599, 7.133], [1.402, 6.71, 10.006], [3.308, 7.849, 6.843], [1.889, 3.076, 10.946], [1.088, 7.904, 8.887], [9.991, 1.023, 9.731], [7.058, 3.302, 5.733], [9.516, 0.695, 14.109], [2.338, 4.556, 11.477], [5.545, 3.432, 5.116], [0.199, 7.421, 7.63], [7.29, 4.013, 12.869], [7.485, 7.5, 19.659], [6.229, 5.339, 18.039], [4.818, 3.623, 22.124], [0.936, 3.626, 23.599], [6.596, 1.502, 19.603], [3.215, 8.61, 12.658], [6.233, 5.378, 21.642], [3.704, 5.373, 21.836], [3.378, 0.122, 23.647], [5.621, 1.897, 17.92], [7.481, 1.872, 23.225], [2.25, 5.129, 16.507], [8.955, 5.374, 21.837], [7.482, 8.872, 23.225], [10.293, 7.949, 14.872], [5.003, 0.193, 19.978], [4.974, 0.136, 15.898], [8.627, 7.122, 23.648], [6.187, 3.626, 23.597], [6.23, 1.876, 21.639], [3.88, 0.79, 17.754], [2.233, 8.871, 23.226], [2.495, 1.088, 16.373], [10.484, 3.598, 19.963], [2.232, 5.372, 23.227], [4.819, 7.123, 22.126], [6.23, 8.519, 14.969], [8.8, 5.389, 18.623], [2.232, 1.872, 23.225], [0.936, 0.126, 23.598], [7.981, 6.38, 15.649], [10.069, 3.623, 22.125], [10.068, 7.125, 22.125], [0.936, 7.128, 23.601], [0.982, 1.877, 21.641], [10.664, 1.789, 17.52], [10.142, 0.086, 19.964], [5.73, 8.773, 19.394], [7.177, 4.946, 19.788], [3.705, 8.872, 21.837], [10.089, 5.774, 13.486], [10.75, 5.464, 19.232], [8.628, 0.122, 23.647], [3.936, 4.063, 17.082], [4.204, 5.377, 18.82], [7.442, 10.207, 19.336], [3.377, 7.12, 23.649], [3.704, 1.875, 21.836], [7.731, 3.116, 19.661], [8.954, 8.874, 21.837], [4.596, 8.378, 16.306], [3.378, 3.622, 23.65], [4.751, 7.043, 19.93], [10.068, 0.124, 22.124], [6.212, 8.158, 17.548], [5.623, 10.293, 14.106], [9.198, 8.423, 17.626], [4.817, 0.124, 22.124], [6.186, 0.127, 23.597], [0.983, 5.378, 21.642], [8.954, 1.874, 21.835], [6.186, 7.126, 23.6], [9.016, 8.878, 19.529], [0.982, 8.876, 21.641], [4.002, 9.324, 18.032], [2.538, 1.463, 19.067], [7.483, 5.372, 23.226], [6.233, 8.876, 21.642], [8.875, 2.206, 14.016], [10.252, 7.244, 20.011], [8.628, 3.622, 23.649], [11.187, 1.752, 19.449], [10.973, 5.965, 17.178], [5.102, 3.966, 19.965], [1.305, 7.821, 12.8], [5.937, 3.595, 16.46], [2.226, 5.096, 18.74], [9.902, 8.607, 11.606], [5.154, 4.196, 11.819], [8.386, 10.115, 14.451], [8.103, 8.046, 14.549], [9.414, 4.642, 15.377], [2.945, 9.812, 11.001], [3.514, 8.68, 14.618], [0.786, 8.353, 16.814], [8.496, 5.372, 11.377], [7.76, 6.865, 17.549], [3.699, 6.651, 16.968], [4.007, 0.36, 12.958]]}, "run_times": ["melt and quench of 2 cells with the learned potential PET-MAD, 64 runs (161 atoms): 2,574 to 8,389 s each on 4 vCPUs (AMD EPYC, Intel Xeon).", "r²SCAN relaxation, 128 runs (161 atoms): 114 to 1,259 s each on 16 vCPUs (AMD EPYC, Intel Xeon).", "HSE06 single point, 4 runs (161 atoms): 429 to 962 s each on 16 vCPUs (AMD EPYC, Intel Xeon)."]}